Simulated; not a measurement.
{"formula": "AgZn3GaS5", "space_group": "P1", "property": "self-trapping of a carrier as a small polaron", "of": {"carrier": "electron"}, "method": {"name": "r²SCAN supercell at one k-point, searched from several distortions in PBEsol, with the carrier's self-interaction avoided by taking its energy from an orbital of the distorted, neutral cell and its forces from a run with a twentieth of it, and corrected for the cell's size", "program": "VASP 6.6.1, with our DFT code for the permittivities, and pydefect 0.10.1 for the correction", "known_error": "In 34 cases in oxides and halides, of which only three were free holes, it agreed with measurement on whether a carrier traps itself."}, "notes": ["The remaining notes are on the crystal's structure and ground state.", "r²SCAN puts Cu's and Ag's filled d levels too high, so such a compound's gap is typically 0.6 to 1.1 eV too narrow, and can close."], "structure": {"cell": {"a": 6.339, "b": 6.667, "c": 10.193, "alpha": 70.97, "beta": 90, "gamma": 89.96}, "sites": [["Ag", "1a", 0, 0, 0], ["Ag", "1a", 0.4981, 0.1329, 0.4015], ["Zn", "1a", 0.0056, 0.7866, 0.407], ["Zn", "1a", 0.0064, 0.4077, 0.1982], ["Zn", "1a", 0.497, 0.3434, 0.9973], ["Zn", "1a", 0.5087, 0.9243, 0.8072], ["Zn", "1a", 0.512, 0.5241, 0.6027], ["Zn", "1a", 1.0029, 0.596, 0.8029], ["Ga", "1a", 0.0052, 0.1915, 0.6002], ["Ga", "1a", 0.5057, 0.7268, 0.2027], ["S", "1a", 0.1007, 0.1283, 0.4016], ["S", "1a", 0.1356, 0.5154, 0.6051], ["S", "1a", 0.1349, 0.3567, 1.0011], ["S", "1a", 0.1393, 0.9303, 0.784], ["S", "1a", 0.1457, 0.7206, 0.2161], ["S", "1a", 0.6025, 0.9985, 0.0085], ["S", "1a", 0.6338, 0.6, 0.7976], ["S", "1a", 0.6369, 0.7737, 0.4], ["S", "1a", 0.6377, 0.4181, 0.1877], ["S", "1a", 0.6456, 0.1926, 0.6179]], "relaxed_in": "r²SCAN", "starting_structure": "a calculated one from the Materials Project"}, "values": {"trapping_energy_eV": 0.0}, "ground_state": {"method": "r²SCAN", "program": "our DFT code", "energy_above_hull_meV_per_atom": 13, "magnetic_order": "none"}, "notes_on_the_results": {"notes": ["The supercell has 80 atoms, and its images lie 12.0 Å apart. In that cell, at one mean-value k-point, away from Γ, VASP relaxed four starting distortions with PBEsol, and then with r²SCAN the lowest that stayed localised and the likeliest that didn't. In r²SCAN, at that k-point, the undistorted cell's lowest empty orbital is 53% on S, 22% on Zn, 19% on Ga and 6% on Ag, counting only what lies within spheres about the atoms, which would miss much of it if it is s-like. The electron's level is the energy of the lowest empty orbital of the distorted, neutral cell.", "A localised electron is only metastable, and costs 0.45 eV more than a free one at the conduction-band bottom. So the trapping energy is given as 0. Its level lies 0.32 eV below that edge, and the distortion costs 0.77 eV.", "40% of its orbital is on one Ga, with 43% in all on four S nearby. The Ga's 4 bonds to S, of 2.27 to 2.33 Å, lengthen by between 0.13 and 0.22 Å.", "These energies already include pydefect's correction for the cell's small size, mostly for the ions' polarisation beyond it. It lowers the electron's energy by 0.09 eV and deepens its level by 0.19 eV, but those parts depend on the supercell, and only the totals belong to the crystal. The correction uses a high-frequency permittivity of 5.6 to 5.8 by axis, and a static permittivity of 8.5 to 8.9 by axis.", "A starting distortion around a single atom was calculated for Ga and Zn, and for no other element. A lower state may have been missed, since the starting structures covered two of the six sites of Zn."]}, "run_times": {"this_property": ["Our DFT code, r²SCAN single point (20 atoms, 24 k-points): 15 s on 4 vCPUs (AMD EPYC 9R45).", "Our DFT code, r²SCAN DFPT Γ-point phonons, permittivity and Born charges with their ground state (20 atoms, 36 k-points, further k-points of its own for the field's response): 3.8 min on 16 vCPUs (AMD EPYC).", "pydefect, finite-size charge corrections, 4 runs: 3 s each on 4 vCPUs (Intel Xeon), summing to 12 s."]}}